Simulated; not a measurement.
{"formula": "Zr5Al3", "space_group": "I4/mcm", "property": "relaxed structure and formation energy", "method": {"name": "r²SCAN", "program": "dft", "known_error": "On alloys and other crystals with few anions or none in our tests, it missed measured formation enthalpies by 0.05 eV per atom and volumes by 1.5% on average."}, "notes": ["A learned potential took the relaxation's first steps, and DFT finished it. No distortion of lower symmetry was looked for, except any that an order of spins or orbitals brings, so the crystal may be unstable against one.", "The hull is built from a list of measured and predicted phases of these elements, in the same method. Most of those were relaxed by a learned potential and then loosely by DFT, which in a few left the potential's cell as it was.", "In our tests the cohesive energies of 22 transition metals missed by 0.4 eV per atom on average, and a compound carries its elements' errors in proportion.", "The states at the Fermi level are averaged over about 0.1 eV.", "A label such as Zr1 counts that element's sites, in the structure's order.", "The formation energy is relative to ω-Zr (lower in r²SCAN than its usual form) and fcc Al.", "r²SCAN can give a metal moments that are too large, or that the real one lacks, and can choose the wrong order."], "caution": "Some of these results are doubtful; see the notes after them.", "structure": {"cell": {"a": 11.116, "c": 5.368}, "sites": [["Zr", "4b", 0, 0.5, 0.25], ["Zr", "16k", 0.0783, 0.2193, 0], ["Al", "4a", 0, 0, 0.25], ["Al", "8h", 0.1636, 0.6636, 0]], "relaxed_in": "r²SCAN", "before_relaxation": {"source": "a calculated one from the Materials Project", "space_group": "I4/mcm", "cell": {"a": 11.114, "c": 5.366}, "sites": [["Zr", "4b", 0, 0.5, 0.25], ["Zr", "16k", 0.0784, 0.2195, 0], ["Al", "4a", 0, 0, 0.25], ["Al", "8h", 0.1636, 0.6636, 0]]}}, "values": {"formation_energy_eV_per_atom": -0.428, "energy_above_hull_meV_per_atom": 23, "cohesive_energy_eV_per_atom": 5.33, "band_gap_eV": 0.0, "states_at_fermi_level_per_eV_per_atom": 0.64, "unenhanced_sommerfeld_coefficient_mJ_per_K2_per_mol_of_atoms": 1.5, "density_g_per_cm3": 5.38, "volume_Å3_per_atom": 20.73, "magnetic_order": "ferromagnetic", "kind_of_order_is_decided_in_this_method": false, "net_moment_μB_per_formula_unit": 2.53, "dimensions_of_bonding": 3, "is_polar": false, "nearest_neighbours_Å": {"Al–Al": 2.68, "Zr–Zr": 2.68, "Zr–Al": 2.9}, "neighbours": {"Zr1": "10 Zr (2 at 2.68 and 8 at 3.51 Å) and 4 Al at 2.90 Å", "Zr2": "6 Al at 2.92 to 3.13 Å and 9 Zr at 3.18 to 3.66 Å", "Al1": "2 Al at 2.68 Å and 8 Zr at 2.92 Å", "Al2": "10 Zr at 2.90 to 3.13 Å"}, "lowest_mixture_of_other_formulas": [{"formula": "Zr4Al3", "space_group": "P6/mmm", "share_of_atoms": 0.7, "formation_energy_eV_per_atom": -0.512, "structure_is_from": "the Materials Project"}, {"formula": "Zr3Al", "space_group": "Pm-3m", "share_of_atoms": 0.3, "formation_energy_eV_per_atom": -0.309, "structure_is_from": "the Materials Project"}], "energy_above_that_mixture_meV_per_atom": 23}, "measured": ["Measured on Zr5Al3 (phase not stated): density 5.392 g/cm³ (X-ray density).", "Measured: formation enthalpy -384 kJ/mol (Knudsen effusion)."], "notes_on_the_results": {"notes": ["Learned potentials relaxed some other structures of this formula and put them higher, and DFT didn't calculate them, so one may still be lower. The nearest is in space group P6_3/mcm, and is estimated to lie about 25 meV per atom higher.", "The relaxed crystal is itself among the listed phases, one from the Materials Project, and the Materials Project or the COD lists a sample in its space group.", "The magnetic order is undecided, since the lowest states are too close to rank with confidence."]}, "run_times": {"relaxation_and_ground_state": ["The learned potential PET-MAD, first guess at the structure, which DFT may not use (16 atoms): 12 s on 4 vCPUs (Intel Xeon).", "r²SCAN single point, 2 runs (16 atoms): 8 s (160 k-points, light settings) and 13 s (24 k-points, spin-polarised) on 4 vCPUs (AMD EPYC).", "r²SCAN single point, 34 runs (spin-polarised): from 20 s to 7.5 min (both of those: 16 atoms, 160 k-points, light settings) on 16 vCPUs, summing to 81 min.", "r²SCAN relaxation, 2 runs (spin-polarised, 5 steps): 1.7 min (16 atoms, 160 k-points) and 2.4 min (32 atoms, 72 k-points) on 16 vCPUs (AMD EPYC).", "r²SCAN single point with band energies (16 atoms, 320 k-points, bands at 82 k-points, spin-polarised): 46 s on 16 vCPUs (Intel Xeon).", "Together these used 23 vCPU-hours."]}}